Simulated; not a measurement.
{"material": "amorphous Si₇₁Sr₁₉La₁₀ oxide", "nominal_atomic_percent": {"La": 3.62, "O": 63.77, "Si": 25.72, "Sr": 6.88}, "how_its_cells_were_made": "The learned potential PET-MAD-S 1.6 cooled 6 melts of about 101 atoms (starting temperature 3900 to 4200 K) at 86 to 93 K/ps, with its pressure corrected to DFT's, to 45% of their starting temperature, and then to 300 K in a few ps. VASP, in r²SCAN+rVV10 without spin, then relaxed each glass's atoms and volume at 0 K. Springs kept the hot anions from pairing. So fast a quench leaves more disorder than a real glass has, and the composition may really crystallise or unmix.", "cell": "Number 5 of 6. One cell's values scatter about the glass's.", "atoms_in_the_cell": {"La": 4, "O": 65, "Si": 26, "Sr": 7}, "structure": {"method": "A learned potential's quench, last relaxed in r²SCAN+rVV10 by our DFT code.", "cubic_cell_side_angstrom": 11.476, "positions_angstrom": {"La": [[4.09, 9.0, 6.58], [3.97, 5.19, 0.41], [9.47, 6.46, 3.44], [1.56, 2.44, 0.24]], "O": [[6.03, 9.08, 7.85], [9.87, 7.14, 1.26], [1.45, 4.8, 0.34], [6.97, 2.33, 8.2], [4.36, 7.39, 0.98], [4.52, 10.0, 0.85], [6.45, 9.45, 5.35], [1.06, 8.49, 8.05], [2.62, 6.54, 10.33], [7.81, 3.76, 10.95], [10.86, 6.63, 7.06], [8.42, 8.73, 3.64], [3.19, 3.32, 1.97], [4.11, 7.09, 7.96], [4.84, 5.79, 3.08], [1.26, 2.83, 3.8], [9.79, 9.51, 10.32], [6.56, 4.14, 3.9], [5.91, 5.68, 10.64], [4.4, 1.78, 8.28], [0.33, 8.23, 3.2], [3.12, 4.37, 4.46], [7.04, 11.43, 7.13], [1.7, 1.18, 9.82], [8.62, 6.26, 10.52], [8.95, 0.88, 8.81], [9.28, 2.16, 1.07], [11.23, 6.43, 10.51], [6.78, 6.86, 4.51], [0.03, 1.27, 2.2], [10.73, 0.3, 11.45], [3.27, 9.77, 8.81], [3.97, 4.35, 7.6], [3.93, 11.01, 3.14], [0.95, 10.04, 10.15], [8.64, 9.34, 6.87], [1.34, 11.18, 7.74], [9.17, 4.29, 4.53], [3.66, 1.88, 4.25], [2.17, 9.62, 1.94], [2.08, 2.56, 7.65], [5.83, 8.75, 2.88], [0.16, 5.89, 4.33], [4.06, 6.34, 5.66], [7.21, 4.04, 6.27], [10.76, 1.45, 4.84], [6.55, 8.6, 0.25], [11.25, 1.75, 7.97], [6.56, 0.14, 9.8], [1.59, 0.25, 4.14], [1.39, 7.91, 5.61], [9.32, 3.34, 7.76], [2.56, 6.84, 3.55], [2.87, 0.54, 0.86], [3.3, 3.4, 10.09], [10.22, 2.83, 10.19], [11.25, 9.54, 0.99], [7.48, 5.93, 2.2], [10.01, 4.62, 0.61], [1.88, 5.91, 7.18], [9.25, 11.3, 2.29], [7.66, 1.92, 4.84], [7.45, 4.99, 8.65], [1.27, 7.34, 0.93], [3.81, 11.21, 5.74]], "Si": [[1.66, 9.87, 8.7], [3.52, 5.85, 7.19], [1.29, 1.25, 8.29], [3.46, 3.04, 8.51], [0.86, 7.2, 7.03], [2.85, 3.09, 3.5], [3.66, 5.85, 4.17], [6.45, 5.66, 3.36], [7.33, 0.76, 8.6], [9.28, 3.32, 11.46], [7.71, 3.7, 7.74], [10.12, 0.8, 1.43], [3.21, 0.28, 4.37], [7.36, 5.2, 10.27], [3.31, 10.72, 1.67], [7.12, 9.76, 6.91], [9.94, 6.15, 0.03], [0.46, 1.38, 3.8], [5.36, 8.6, 1.29], [1.29, 6.28, 11.16], [11.04, 10.21, 10.98], [0.91, 8.67, 1.72], [1.09, 7.17, 4.18], [6.9, 8.46, 4.07], [7.79, 3.51, 4.8], [9.92, 2.15, 8.73]], "Sr": [[4.83, 7.99, 9.97], [9.51, 7.9, 8.58], [11.26, 3.95, 5.87], [5.43, 1.79, 6.11], [8.94, 11.36, 4.72], [8.59, 9.26, 1.09], [4.25, 0.3, 10.18]]}}, "density": {"method": "The volume that VASP's r²SCAN+rVV10 gave after the learned potential's quench.", "known_error": "It was 4% from the measured density (root mean square) in 45 oxide glasses and dense films.", "g_per_cm3": 3.23}, "thermal_conductivity": {"method": "Calculated by the harmonic theory of Allen and Feldman, in r²SCAN+rVV10 without spin, by our plane-wave PAW DFT code. That relaxed the cell's atoms again at its volume, to 0.003 eV/Å, and found its force constants by perturbation theory, at 500 eV and Γ. They were interpolated to 4×4×4 wavevectors, with the long-ranged forces of the Born charges. A mode's diffusivity sums its couplings to the others by the heat flux, and we gave that sum's delta function a Gaussian's standard deviation of 1.3 meV, which is four spacings of the lower half of the modes. The modes have Bose–Einstein statistics, and the structure is frozen at every temperature. Anharmonicity, the long free paths of sound waves, any electrons' heat and a film's interfaces are left out.", "known_error": "It usually reads low, and it failed its check on films. For about 55 bulk oxide glasses at room temperature, it gave a median 0.8 of the measured value, and 0.65 to 1.1 for eight in ten. About a quarter of those were measured as diffusivities, which we multiplied by our own heat capacities. For 19 oxide and nitride films the median was 0.8 too, but that range was 0.5 to 1.6, and it predicted the changes between one laboratory's films no better than assuming none. In–Zn and In–Ga–Zn oxides read 0.45 to 0.75, and no oxide of Hf or Zr could be checked. Other temperatures are nearly unchecked, and the cold values can be much lower still, as Si₃N₄'s was at 100 K.", "at_300_k_w_per_m_k": 0.61, "along_x_y_and_z_at_300_k_w_per_m_k": [0.558, 0.715, 0.557], "by_temperature_w_per_m_k": {"100 K": 0.334, "150 K": 0.438, "200 K": 0.513, "250 K": 0.568, "300 K": 0.61, "400 K": 0.669, "500 K": 0.706, "600 K": 0.731}}, "dielectric_response": {"method": "Perturbation theory in r²SCAN+rVV10 by our DFT code, on a shifted 2×2×2 mesh, with the ions' part from the harmonic modes at Γ. One soft mode can dominate that part in a cell.", "known_error": "These weren't themselves checked against measurements. In 356 oxide cells both constants were a median 2% above those of a method in VASP, whose static constant erred by about 25% against measured oxides. That one was 1.6 to 1.8 times too high for five of nine films with much La or Zr, and only 0.4 to 0.6 of the four highest measured constants, those of Nb₂O₅, SrTa₂O₆, LaLuO₃ and a bismuth borate.", "electronic_dielectric_constant": 2.55, "static_dielectric_constant": 7.18, "mean_born_charges_e": {"La": 3.81, "O": -1.75, "Si": 3.13, "Sr": 2.44}}, "run_times": ["r²SCAN+rVV10 relaxation, perturbation theory with a field and Allen–Feldman sums in our DFT code (102 atoms): 489 s on 16 vCPUs (AMD EPYC)."]}